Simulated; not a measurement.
{"film": "amorphous InGaZnO₄", "defect": "one F in place of an O", "series": "F atoms in place of O in amorphous InGaZnO₄, from site to site", "method": "Plane-wave PAW DFT in our DFT code, at the one k-point (¼, ¼, ¼) and at the film's own fixed lattice. r²SCAN found the structures, with the middle of a smooth cutoff at 330 eV in the searches and then at 540 eV. HSE06, DD-PBE0 and HISS are single points at those structures, at 510 eV. DD-PBE0 has 1/ε∞ = 0.276 of exact exchange, by the film's calculated ε∞, and HISS is a double range-separated hybrid. An even number of electrons was relaxed without spin, and then tested for a lower magnetic state in r²SCAN, but not in the hybrids. \"HSE06, relaxed\" is no single point, but has each structure converged again in HSE06. At each charge DFT relaxed starting structures about the site. Where a first round of those gave a form of the wanted sort, with an even number of electrons, a learned potential proposed more. The lowest form of that sort was taken, which needn't be the lowest in the cell. Where hops were searched, it then settled, step by step, into any lower minimum that it reaches with its charge kept, either over less than 0.2 eV or, if that minimum is no hop away, by a way no higher than its lowest hop. The film wasn't annealed about it. At +1 it's the ion F⁻ at the chosen O's site, or within 2.5 Å of it. At −1, r²SCAN searched for a form that traps two further electrons on metals, of which one lies within 4.2 Å of that site or of the ion. Where there is none, or the level (+1/−1) lies over the conduction edge, it's a shallow donor as far as this search shows, and any such trap is at most metastable. Its starts had the ion at or beside its site, so that form and level are for an ion that has had no time to diffuse away. Parting into a neutral vacancy and a distant ion is often lower, and is estimated apart, where both were calculated. That adds the vacancy's formation energy to that of the added ion that is its cell's lowest in r²SCAN, with no interaction or barrier. Charge 0 wasn't searched, since all three traps of one electron that we tested gave it to the band in a larger cell. A formation energy has the Fermi level at the same method's conduction edge, counts F from ½F₂ and O from ½O₂ at rest, and has Kumagai and Oba's correction for a charge's images. A level (q/q′) is the Fermi level at which those charges' lowest forms tie. Unless they say otherwise, levels are counted from the same method's conduction edge in the perfect cell, with its atoms at rest, so a positive one is in the band. The valence edge is that cell's highest filled level, and a level under it means that the holes would rather be in the band. Two charges' forms may lie at different places, and what is calculated from both then includes the energy of that move. The edges are from a 2×2×2 mesh through Γ. Electrons that spread over more than a quarter of the atoms are the band's, and give no value. Atoms' charges and spins, lengths and harmonic wavenumbers are r²SCAN's, the last with all but the defect's own atoms held. A free energy adds the ideal gases, those atoms' modes and an O₂'s spin states, less the chosen O's three modes for each O of the film that those atoms include or replace, and no other change in the film's vibrations or edges. To see whether the glass itself had relaxed, each of r²SCAN's forms was undone and relaxed, which can miss a gain. A form one hop away wasn't, and may include one. It's the end of a hop that was recorded, and others may end lower. In, Ga and Zn count as bonded to O, F or N within 2.65, 2.35 and 2.5 Å, and to Cl within 0.35 more. Two anions are bonded within 2.1 Å, or 2.3 with Cl. A metal's count of O leaves out an added O₂. Its bond to O is broken or made if it passes that length by 0.15 Å on both sides. Coordinates are in Å from the middle of the defect's anions, or from the O that has most of a lone hole, as are a form's distances to the chosen site and to other forms. The film's change leaves out any atom that is added or taken out, with its bonds.", "film's_making": "The film is modelled by 8 cubic, periodic and stoichiometric cells of 168 atoms, with no surface and no hydrogen of their own. A learned potential cooled each from a melt, at 10 K/ps from 1,900 to 700 K, at no pressure. r²SCAN relaxed the cells to zero pressure, though a cube keeps a shear stress of about 1 GPa, and aged them: it put a vacancy (neutral, and +2) or a proton at each O, or a hydride beside each metal atom, relaxed, undid that and relaxed again, and kept any form that was over 0.04 eV lower with no O–O or metal–metal bond. A wider search can still find lower ones. A sputtered or ALD film isn't made so, and its structure may differ.", "known_errors": "At 30 sites of ten such defects in three compositions, r²SCAN's search was repeated with up to twice the starts and other random shakes. Of their 55 forms, 51 kept their energy within 0.05 eV. The other four differed by 0.3 to 0.5 eV (20 to 35% of r²SCAN's mean gap), two each way, so a search can miss a lower form. The two that fell were among the five traps beside F or Cl, so the level (+1/−1) may well be too high, there by 0.15 eV. In cells four times as large, relaxed again in r²SCAN at the lower cutoff and with no new search, 55 formation energies moved by 0.13 eV, and 39 levels by 0.12 (root mean squares; both about 9% of that gap). Those of charged added O, of two holes and of two trapped electrons moved by up to 0.5. At the same structures, 16 r²SCAN levels differed in VASP by 0.04 eV, and 47 formation energies by 0.08 (root mean squares; 3 and 6% of that gap). From each method's conduction edge, 27 two-electron levels of added O, and of N, F or Cl in an O's place, lay on average 0.60 eV higher in r²SCAN than in the RPA with G₀W₀'s edge, and 0.42 higher in HSE06 (20 and 14% of G₀W₀'s gap). DD-PBE0's and HISS's differed from the RPA's by 2 and 4% of it (root mean squares).", "lab_check": "No energy or level of this defect in an amorphous film was compared with a measurement, so those and their trends with composition are unchecked. In crystals, the enthalpies of making ZnF₂ and GaF₃ from their metals' oxides and F₂, with O₂ given off, were compared with measured ones, at 298 K and with r²SCAN's harmonic modes. HSE06's were 2.5% off (0.05 eV for each F; a root mean square), within our bar of 0.2 eV, r²SCAN's and DD-PBE0's 3%, and HISS's 6%. In crystalline In₂O₃ and ZnO, r²SCAN's search found no form that traps further electrons. That agrees with measured films of In₂O₃ and (Mg,Zn)O, in which F is a shallow donor, though most of their F gives no carrier. HSE06's gap of amorphous InGaZnO₄ is 21% under measured ones, and DD-PBE0's and HISS's are 8 to 9% over.", "cell": {"atoms": "In24 Ga24 Zn24 O96", "side_Å": 12.84, "film's_density_g/cm³": 5.84}, "site": "cell 5, site 96 (InGa2Zn), an O that was chosen at random, apart from its cell's others", "that_O_in_the_perfect_film": {"its_metals_(and_how_many_O_each_has)": "Ga at 1.86 Å (4 O), Ga at 1.90 Å (4 O), Zn at 2.06 Å (5 O), In at 2.29 Å (6 O)", "Bader_charge_e": -1.31, "electron's_potential_energy_over_the_mean_at_O_eV": -0.45, "atoms_within_3.5_Å_of_it_xyz": "O 0.00 0.00 0.00; Ga -1.58 -0.71 0.68; Ga 0.02 1.75 -0.72; Zn 1.36 -0.90 -1.26; In 1.58 0.71 1.49; O 2.28 0.80 -0.48; O -0.20 -1.74 -2.16; O 0.31 2.66 0.87; O -2.40 0.86 1.20; O -1.28 -1.48 2.29; O -1.72 2.19 -1.22; O -2.56 -1.65 -0.57; O 1.87 -1.11 2.49; O 0.27 1.13 3.11; O 0.93 2.41 -2.21; Ga -1.31 -2.95 -1.31"}, "cell's_gap_eV": {"r²SCAN": 1.36, "HSE06": 2.48, "DD-PBE0": 3.43, "HISS": 3.39, "HSE06, relaxed": 2.52}, "calculated_static_permittivity_in_the_correction": 13.1, "charges": [{"charge": "+1", "starting_structures": "26", "it_is": "a fluoride ion", "its_anions": [{"atom": "F", "its_metals_(and_how_many_O_each_has)": "Ga at 1.87 Å (3 O), Zn at 2.20 Å (4 O), In at 2.26 Å (5 O)", "Bader_charge_e": -0.8}], "from_the_chosen_site_Å": 0.66, "film's_change": {"furthest_move": "O by 0.58 Å", "move_over_0.5_Å": "1 O", "bonds_broken": "1 In–O and 1 Zn–O"}, "atoms_within_3.5_Å_xyz": "F 0.00 0.00 0.00; Ga -1.78 -0.32 0.49; Zn 1.33 -0.29 -1.72; In 1.42 1.29 1.20; O 1.85 1.48 -0.87; O -0.33 -1.00 -2.48; O -1.43 -0.94 2.13; O -2.36 1.38 0.82; O 1.82 -0.50 2.20; Ga 0.13 2.69 -1.24; O -2.71 -1.08 -0.88; Ga -1.40 -2.29 -1.66; O 0.23 3.17 0.55; O -1.58 2.25 -1.75; O 0.13 1.68 2.81; O -1.08 -3.12 -0.01; O 2.54 -1.70 -1.62", "its_own_atoms'_wavenumbers_cm⁻¹": [485, 290, 163], "formation_energy_eV": {"r²SCAN": -0.67, "HSE06": -0.4, "DD-PBE0": 0.0, "HISS": -0.05, "HSE06, relaxed": -0.35}, "of_which_the_images'_correction_in_r²SCAN_eV": 0.11, "to_add_for_a_free_energy_eV": {"against": "1 bar of F₂ and 0.2 bar of O₂", "100 °C": -0.07, "250 °C": -0.1, "400 °C": -0.13}}, {"charge": "−1", "starting_structures": "49, of which 33 shared their charge with a band, or had no bond to hold it", "it_is": "a fluoride ion, with two electrons trapped near it", "its_anions": [{"atom": "F", "its_metals_(and_how_many_O_each_has)": "Zn at 2.06 Å (4 O), In at 2.29 Å (4 O), In at 2.59 Å (5 O)", "Bader_charge_e": -0.83}], "trapped_electrons": {"of_the_highest_filled_level": "Ga with 4 O has 18% (and gains 0.57 e), Ga with 3 O has 18% (and gains 0.59 e)", "closest_of_those_metals": "Ga–Ga at 2.64 Å, against 3.26 in the perfect film"}, "from_the_chosen_site_Å": 2.17, "film's_change": {"furthest_move": "In by 0.96 Å", "move_over_0.5_Å": "1 In and 2 O", "bonds_broken": "2 In–O", "bonds_made": "2 In–O"}, "atoms_within_3.5_Å_xyz": "F 0.00 0.00 0.00; Zn 0.42 0.66 -1.90; In -1.22 -1.38 1.37; In 0.51 2.40 0.84; O -2.29 0.37 1.37; O 1.47 0.97 2.05; Ga -2.45 1.32 -0.24; O 1.00 2.42 -1.17; Ga 2.06 -0.77 1.83; O 0.65 -2.02 1.97; O -2.02 -2.10 -0.48; O -1.22 0.13 -2.77; O 1.74 -0.57 -2.46; O 3.10 -1.11 0.39; Ga -2.40 -1.10 -2.04", "its_own_atoms'_wavenumbers_cm⁻¹": [339, 210, 156], "trapped_electrons'_Kohn–Sham_level_from_the_conduction_edge_eV": {"r²SCAN": -0.66, "HSE06": -1.31, "DD-PBE0": -2.17, "HISS": -1.91, "HSE06, relaxed": -1.35}, "formation_energy_eV": {"r²SCAN": 0.98, "HSE06": 0.86, "DD-PBE0": 0.5, "HISS": 0.78, "HSE06, relaxed": 0.84}, "of_which_the_images'_correction_in_r²SCAN_eV": 0.04, "to_add_for_a_free_energy_eV": {"against": "1 bar of F₂ and 0.2 bar of O₂", "100 °C": -0.1}}], "between_the_charges'_forms_in_r²SCAN_Å": {"+1 and −1": 1.6}, "levels_from_the_conduction_edge_eV": {"(+1/−1)": {"r²SCAN": 0.83, "HSE06": 0.63, "DD-PBE0": 0.25, "HISS": 0.42, "HSE06, relaxed": 0.59}}, "stablest_of_these_charges_at_the_conduction_edge,_before_any_hop": {"r²SCAN": "+1", "HSE06": "+1", "DD-PBE0": "+1", "HISS": "+1", "HSE06, relaxed": "+1"}, "those_methods_agree_on_it": true, "formation_energy_of_this_site's_bare_vacancy,_before_any_settling_elsewhere,_by_charge_eV": {"+2": {"r²SCAN": 3.39, "HSE06": 3.69, "DD-PBE0": 4.56, "HISS": 4.85, "HSE06, relaxed": 3.77}, "0": {"r²SCAN": 4.21, "HSE06": 4.09, "DD-PBE0": 4.18, "HISS": 4.67, "HSE06, relaxed": 4.09}}, "energy_of_filling_it_from_½F₂,_with_electrons_at_the_conduction_edge_eV": {"from charge 0 to +1": {"r²SCAN": -4.88, "HSE06": -4.49, "DD-PBE0": -4.18, "HISS": -4.72, "HSE06, relaxed": -4.44}, "from charge +2 to +1": {"r²SCAN": -4.06, "HSE06": -4.09, "DD-PBE0": -4.56, "HISS": -4.9, "HSE06, relaxed": -4.12}}, "if_it_parts_into_that_vacancy_and_a_distant_ion": {"added_ions_compared_in_this_cell": 4, "formation_energy_of_the_lowest_at_−1_eV": {"r²SCAN": -3.49, "HSE06": -3.49, "DD-PBE0": -3.95, "HISS": -4.19, "HSE06, relaxed": -3.53}, "its_sum_with_the_neutral_vacancy's_eV": {"r²SCAN": 0.73, "HSE06": 0.6, "DD-PBE0": 0.23, "HISS": 0.48, "HSE06, relaxed": 0.57}, "that_sum_over_the_searched_form_at_−1_eV": {"r²SCAN": -0.25, "HSE06": -0.26, "DD-PBE0": -0.27, "HISS": -0.3, "HSE06, relaxed": -0.27}, "level_(+1/−1)_with_that_sum,_from_the_conduction_edge_eV": {"r²SCAN": 0.7, "HSE06": 0.5, "DD-PBE0": 0.12, "HISS": 0.27, "HSE06, relaxed": 0.46}}, "notes": ["At charge −1 the ion lies 2.2 Å from its site, so that form may be better seen as an added ion near a neutral vacancy.", "In r²SCAN, HSE06, DD-PBE0, HISS and relaxed HSE06 it's a shallow donor here, unless the ion can leave its site behind, and this form at −1 is at most metastable."], "note_on_the_runs": "A run of rough relaxations has up to four, with the time of all and the steps of the longest.", "run_times": ["rough r²SCAN relaxations of a search, in our DFT code, 25 runs (168 atoms): 52 to 1,735 s each on 4 vCPUs (AMD EPYC, Intel Xeon).", "relaxations with a learned potential, and not DFT (168 atoms): 6 s on one shared H100.", "r²SCAN relaxation and single point, in our DFT code, 2 runs (168 atoms): 182 to 648 s each on 8 vCPUs (AMD EPYC, Intel Xeon).", "single points in HSE06, DD-PBE0, HISS, with the search for lower states, in our DFT code, 2 runs (168 atoms): 45 s each on one H100.", "HSE06 relaxation and single point, in our DFT code, 2 runs (168 atoms): 24 to 30 s each on one H100.", "r²SCAN force constants by finite differences, in our DFT code, 3 runs (168 atoms): 178 to 268 s each on 8 vCPUs (AMD EPYC, Intel Xeon).", "the molecule F₂ in each method, with its modes, in our DFT code (2 atoms): 120 s on 8 vCPUs (AMD EPYC).", "the molecule O₂ in each method, in our DFT code (2 atoms): 231 s on 8 vCPUs (AMD EPYC).", "r²SCAN relaxation and single point, in our DFT code (168 atoms): 12 s on one H200.", "single points in HSE06, DD-PBE0, HISS, with the search for lower states, in our DFT code (168 atoms): 46 s on one H200.", "HSE06 relaxation and single point, in our DFT code (168 atoms): 19 s on one H200.", "single points in r²SCAN, HSE06, DD-PBE0, HISS, with the search for lower states, in our DFT code (168 atoms): 130 s on one H100.", "single points in HSE06, with the search for lower states, in our DFT code (168 atoms): 35 s on one H200."]}